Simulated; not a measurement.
{"material": "I4/mmm TiH₂(112) on P4₁2₁2 Ti₅Si₄(001)", "family": "joints between two conductors", "design": {"substrate": "Ti5Si4", "film": "TiH2", "fit": 1}, "method": "One abrupt interface between two stoichiometric slabs in vacuum, at 0 K, with the film strained to the substrate. Indices are on the axes of each space group's standard setting. Each crystal was relaxed beforehand in r²SCAN+rVV10 in VASP. The learned potential PET-MAD ranked its faces and endings, and with D3 chose the arrangement, and but for magnetic metals and some other magnets set the film's thinning and inner displacements and each slab's far face, which DFT holds as they are. r²SCAN+rVV10 in our DFT code (PAW, 480 eV, dipole correction) relaxed up to 6 Å on each side of the interface, and the same atoms of each slab alone, for up to three pairs of endings. The values are those of the pair with the highest work of separation less the cost of its two cuts, which is the potential's less what the bare slabs gain in DFT.", "check_against_measurements": {"summary": "The works were compared with published values for 30 pairs. The 6 pairs of solid elements, whose values rest on estimated surface energies, were 0.27 J/m² off (root mean square), but the 24 of a metal on a carbide, nitride or boride, mostly measured as liquid drops and then raised by 28% (the median by which the solid metals' calculated surface energies exceed their liquids' measured surface tensions), were 1.3 J/m² too high on average, and their differences hardly beat predicting none (1.15 against 1.26 J/m²). The work functions of 41 faces, nearly all of elements, were 0.31 eV off, and 0.11 eV too low on average. Works between other compounds, and the distance, are unchecked. About a fifth of the library was added after this comparison: most of its magnets, ordered alloys and semimetals, every crystal of over 24 atoms, and those with Pr, Nd or a noble gas.", "properties": {"work of separation": {"bar": "missed, with an error in a change of 1.18 J/m², against a bar of 0.45 and 1.44 for predicting no change", "least_change_taken_as_resolved": "1.45 J/m²"}, "contact potential": {"bar": "missed, with an error in a change of 0.41 eV, against a bar of 0.30 and 0.82 for predicting no change", "least_change_taken_as_resolved": "0.45 eV"}}}, "warnings": ["Only those faces of Ti₅Si₄ that have small cells were tried, so it may have one of lower energy.", "Nothing tests how far the two crystals would react in time, or whether this interface could be grown. Other faces, endings or oxygen contents can give very different values."], "substrate": {"formula": "Ti5Si4", "space_group": "P4_12_12", "lattice_lengths_A": [6.679, 6.679, 12.144], "face": "(001)", "cells_in_the_ending": 1, "outer_planes_before_relaxing": "Ti, Ti at 0.4 Å, Si₂ at 0.9 Å, Ti₂ at 1.5 Å", "on_the_relaxed_bare_face": "each element's outermost atom lies at a depth of 0.0 Å for Ti and 0.4 Å for Si", "bare_work_function_eV": 3.6}, "film": {"formula": "TiH2", "space_group": "I4/mmm", "lattice_lengths_A": [3.194, 3.194, 4.168], "face": "(112)", "cells_in_the_ending": 1, "outer_planes_before_relaxing": "TiH₂, TiH₂ at 1.5 Å", "on_the_relaxed_bare_face": "each element's outermost atom lies at a depth of 0.0 Å for H and 0.4 Å for Ti", "note": "The lattice lengths are the unstrained crystal's, and the bare levels the strained film's.", "bare_work_function_eV": 3.43}, "fit": "6 cells of TiH₂(112) on 2 of Ti₅Si₄(001), with [1-10] along [110], in 89.2 Å² and 198 atoms; the film is strained by +4.5% and +2.5% in the plane and −5.6% along its normal", "values": {"work_of_separation_J_per_m2": 2.85, "shortest_distance_across_A": 1.88, "contact_potential_eV": -0.17}, "standard_errors": {}, "definitions": {"work_of_separation_J_per_m2": "The energy to part the interface into two relaxed slabs, with the film still strained.", "shortest_distance_across_A": "The shortest distance between an atom of the substrate and one of the film.", "contact_potential_eV": "The film's work function less the substrate's, on the bare faces that join."}, "search": ["the learned potential PET-MAD, with D3's dispersion, relaxed 96 placings of 3 pairs of endings, and has a work of separation of 2.98 J/m² for this one", "Ti₅Si₄ ends, before relaxing and in one cell of its face, in Ti, Ti at 0.4 Å, Si₂ at 0.9 Å, Ti₂ at 1.5 Å", "TiH₂ ends, before relaxing and in one cell of its face, in TiH₂, TiH₂ at 1.5 Å"], "other_endings": ["in the same DFT with Ti₅Si₄ ending in Si, Ti at 0.4 Å, Ti at 0.8 Å, Ti at 1.2 Å (the cut goes through a plane of Si₂, and leaves it partly filled, with Si), which ranks 0.14 J/m² behind: contact potential −0.60 eV and work of separation 2.86 J/m², with a bare work function of 4.03 eV for Ti₅Si₄ and H–Si nearest across (its joined cell's furthest atom, of H, moved 1.49 Å; less sure, for a rearranged joined cell)", "in the same DFT with Ti₅Si₄ ending in Ti, Si₂ at 0.5 Å, Ti₂ at 1.1 Å, Si₂ at 1.8 Å, which ranks 0.54 J/m² behind: contact potential −0.99 eV and work of separation 2.31 J/m², with a bare work function of 4.42 eV for Ti₅Si₄ and H–Ti nearest across (its joined cell's furthest atom, of H, moved 1.14 Å)"], "bonding": "shortest distance across 1.88 Å (H–Ti, the film's atom first); contacts within 1.17 times their covalent radii and 0.7 Å of both atoms' shortest: H–Ti 9.0 per nm² at 1.88–2.05 Å, Ti–Si 6.7 per nm² at 2.51–3.03 Å, Ti–Ti 6.7 per nm² at 2.88–3.22 Å", "structure": {"cell_A": [[6.679, 6.679, 0.0], [-6.679, 6.679, 0.0], [0.0, 0.0, 35.84]], "symbols": "Ti Si Si Ti Ti Si Si Ti Ti Ti Si Si Ti Ti Si Si Ti Ti Ti Si Si Ti Ti Si Si Ti Ti Ti Si Si Ti Ti Si Si Ti Ti Ti Si Si Ti Ti Si Si Ti Ti Ti Si Si Ti Ti Si Si Ti Ti Ti Si Si Ti Ti Si Si Ti Ti Ti Si Si Ti Ti Si Si Ti Ti Ti H H Ti H H Ti H H Ti H H Ti H H Ti H H Ti H H Ti H H Ti H H Ti H H Ti H H Ti H H Ti H H Ti H H Ti H H Ti H H Ti H H Ti H H Ti H H Ti H H Ti H H Ti H H Ti H H Ti H H Ti H H Ti H H Ti H H Ti H H Ti H H Ti H H Ti H H Ti H H Ti H H Ti H H Ti H H Ti H H Ti H H Ti H H Ti H H Ti H H Ti H H Ti H H", "substrate_atoms": 72, "positions_from_the_learned_potential_A": [[-3.35, 7.69, 7.14], [-1.52, 9.55, 7.05], [1.51, 5.89, 7.43], [-0.05, 7.73, 7.89], [3.36, 4.35, 7.96], [1.94, 2.44, 8.61], [4.74, 6.33, 8.68], [-0.03, 11.05, 8.95], [-2.2, 8.86, 9.47], [-4.34, 6.73, 9.91], [0.28, 2.02, 10.23], [4.31, 4.7, 10.37], [2.36, 3.32, 10.96], [-0.99, 6.71, 11.02], [0.94, 5.3, 11.54], [-3.03, 8.02, 11.74], [-1.03, 10.0, 12.1], [1.14, 1.14, 12.49], [3.32, 5.65, 12.88], [1.33, 3.65, 13.25], [-1.37, 7.62, 13.43], [0.02, 5.68, 14.0], [-3.35, 9.04, 14.01], [-1.95, 10.98, 14.55], [-4.63, 6.97, 14.71], [0.04, 2.33, 15.09], [2.19, 4.47, 15.49], [4.37, 6.66, 15.88], [-0.35, 11.41, 16.29], [-4.26, 8.63, 16.35], [-2.28, 9.96, 16.87], [1.1, 6.63, 17.2], [-0.89, 8.1, 17.64], [3.08, 5.18, 17.72], [1.15, 3.23, 18.12], [5.39, 5.77, 18.57], [3.33, 7.69, 7.14], [-1.52, 2.88, 7.05], [-5.16, 5.89, 7.43], [-0.05, 1.05, 7.89], [-3.32, 4.35, 7.96], [1.94, 9.12, 8.61], [-1.94, 6.33, 8.68], [-0.03, 4.37, 8.95], [4.48, 8.86, 9.47], [2.34, 6.73, 9.91], [0.28, 8.7, 10.23], [-2.37, 4.7, 10.37], [2.36, 10.0, 10.96], [5.69, 6.71, 11.02], [0.94, 11.98, 11.54], [3.65, 8.02, 11.74], [-1.03, 3.32, 12.1], [1.14, 7.82, 12.49], [-3.36, 5.65, 12.88], [1.33, 10.33, 13.26], [5.3, 7.64, 13.43], [0.04, 12.38, 13.96], [3.31, 9.04, 14.06], [-1.97, 4.29, 14.67], [1.99, 6.99, 14.78], [0.03, 9.0, 15.11], [-4.49, 4.5, 15.53], [-2.26, 6.66, 15.95], [-0.27, 4.66, 16.39], [2.33, 8.71, 16.44], [-2.36, 3.37, 17.15], [-5.68, 6.64, 16.96], [-0.86, 1.45, 17.48], [-3.7, 5.42, 17.81], [0.89, 10.22, 18.13], [-1.11, 5.53, 18.65], [0.12, 7.65, 28.36], [0.46, 5.76, 28.78], [-1.34, 3.97, 28.79], [-0.45, 4.86, 27.28], [-2.31, 5.22, 27.12], [-0.8, 6.73, 27.13], [0.1, 7.66, 25.71], [0.39, 5.72, 25.73], [-1.3, 4.03, 25.74], [-0.49, 4.91, 24.26], [-2.4, 5.23, 24.26], [-0.81, 6.82, 24.26], [0.05, 7.73, 22.84], [0.37, 5.82, 22.84], [-1.4, 4.04, 22.84], [-0.54, 4.94, 21.39], [-2.44, 5.25, 21.43], [-0.82, 6.87, 21.41], [0.05, 7.76, 20.0], [0.29, 5.86, 19.91], [-1.41, 4.11, 19.89], [-3.22, 4.31, 28.36], [3.8, 9.1, 28.78], [2.0, 7.3, 28.79], [2.89, 8.2, 27.28], [1.03, 8.56, 27.12], [2.54, 10.07, 27.13], [-3.24, 4.32, 25.71], [3.73, 9.06, 25.73], [2.04, 7.37, 25.74], [2.84, 8.25, 24.26], [0.93, 8.57, 24.26], [2.53, 10.16, 24.26], [-3.31, 4.36, 22.85], [3.7, 9.12, 22.8], [1.97, 7.4, 22.8], [2.84, 8.26, 21.3], [0.94, 8.62, 21.4], [2.47, 10.14, 21.42], [-3.3, 4.33, 20.04], [3.69, 9.15, 19.78], [1.93, 7.41, 19.79], [2.34, 5.42, 28.36], [2.69, 3.54, 28.78], [0.88, 1.74, 28.79], [1.78, 2.64, 27.28], [-0.09, 3.0, 27.12], [1.42, 4.5, 27.13], [2.33, 5.43, 25.71], [2.61, 3.49, 25.73], [0.92, 1.8, 25.74], [1.73, 2.69, 24.26], [-0.18, 3.0, 24.26], [1.42, 4.6, 24.26], [2.27, 5.48, 22.83], [2.57, 3.54, 22.77], [0.87, 1.84, 22.77], [1.7, 2.7, 21.24], [-0.21, 3.02, 21.34], [1.37, 4.6, 21.39], [2.21, 5.55, 20.0], [2.43, 3.57, 19.69], [0.87, 1.94, 19.68], [-1.0, 2.08, 28.36], [6.02, 6.88, 28.78], [4.22, 5.08, 28.79], [5.12, 5.98, 27.28], [3.25, 6.34, 27.12], [4.76, 7.84, 27.13], [-1.01, 2.09, 25.71], [5.95, 6.83, 25.73], [4.26, 5.14, 25.74], [5.07, 6.03, 24.26], [3.16, 6.34, 24.26], [4.76, 7.94, 24.26], [-1.06, 2.14, 22.81], [5.96, 6.92, 22.82], [4.18, 5.15, 22.82], [5.08, 6.03, 21.38], [3.17, 6.37, 21.39], [4.75, 7.95, 21.35], [-1.11, 2.18, 19.9], [5.97, 6.91, 19.95], [4.21, 5.18, 19.94], [-2.11, 9.87, 28.36], [-1.77, 7.99, 28.78], [-3.57, 6.19, 28.79], [-2.67, 7.09, 27.28], [-4.54, 7.45, 27.12], [-3.03, 8.96, 27.13], [-2.12, 9.88, 25.71], [-1.84, 7.95, 25.73], [-3.53, 6.26, 25.74], [-2.72, 7.14, 24.26], [-4.63, 7.45, 24.26], [-3.03, 9.05, 24.26], [-2.19, 9.93, 22.77], [-1.87, 8.03, 22.8], [-3.6, 6.29, 22.79], [-2.73, 7.17, 21.3], [-4.65, 7.49, 21.29], [-3.07, 9.08, 21.26], [-2.2, 9.88, 19.73], [-1.82, 7.97, 19.86], [-3.52, 6.21, 19.91], [-5.45, 6.53, 28.36], [1.57, 11.33, 28.78], [-0.23, 9.53, 28.79], [0.67, 10.43, 27.28], [-1.2, 10.79, 27.12], [0.31, 12.3, 27.13], [-5.46, 6.54, 25.71], [1.5, 11.28, 25.73], [-0.19, 9.6, 25.74], [0.62, 10.48, 24.26], [-1.29, 10.79, 24.26], [0.3, 12.39, 24.26], [-5.5, 6.6, 22.78], [1.45, 11.35, 22.78], [-0.26, 9.65, 22.78], [0.57, 10.51, 21.26], [-1.34, 10.76, 21.28], [0.34, 12.42, 21.3], [-5.4, 6.55, 19.79], [1.48, 11.24, 19.75], [-0.19, 9.66, 19.73]], "relaxed_positions_A": [[-3.35, 7.69, 7.14], [-1.52, 9.55, 7.05], [1.51, 5.89, 7.43], [-0.05, 7.73, 7.89], [3.36, 4.35, 7.96], [1.94, 2.44, 8.61], [4.74, 6.33, 8.68], [-0.03, 11.05, 8.95], [-2.2, 8.86, 9.47], [-4.34, 6.73, 9.91], [0.28, 2.02, 10.23], [4.31, 4.7, 10.37], [2.36, 3.32, 10.96], [-0.99, 6.71, 11.02], [0.94, 5.3, 11.54], [-3.03, 8.02, 11.74], [-1.03, 10.0, 12.1], [1.14, 1.14, 12.49], [3.32, 5.65, 12.88], [1.33, 3.65, 13.24], [-1.38, 7.61, 13.44], [0.02, 5.66, 14.01], [-3.36, 9.04, 14.03], [-1.95, 10.98, 14.53], [-4.65, 6.98, 14.71], [0.03, 2.35, 15.09], [2.19, 4.47, 15.49], [4.37, 6.66, 15.88], [-0.38, 11.41, 16.29], [-4.29, 8.63, 16.39], [-2.29, 9.96, 16.86], [1.09, 6.64, 17.24], [-0.91, 8.11, 17.64], [3.07, 5.19, 17.72], [1.17, 3.29, 18.16], [5.36, 5.8, 18.58], [3.33, 7.69, 7.14], [-1.52, 2.88, 7.05], [-5.16, 5.89, 7.43], [-0.05, 1.05, 7.89], [-3.32, 4.35, 7.96], [1.94, 9.12, 8.61], [-1.94, 6.33, 8.68], [-0.03, 4.37, 8.95], [4.48, 8.86, 9.47], [2.34, 6.73, 9.91], [0.28, 8.7, 10.23], [-2.37, 4.7, 10.37], [2.36, 10.0, 10.96], [5.69, 6.71, 11.02], [0.94, 11.98, 11.54], [3.65, 8.02, 11.74], [-1.03, 3.32, 12.1], [1.14, 7.82, 12.49], [-3.36, 5.65, 12.88], [1.33, 10.33, 13.26], [5.29, 7.63, 13.44], [0.04, 12.38, 13.97], [3.29, 9.03, 14.06], [-1.98, 4.29, 14.67], [1.98, 6.99, 14.8], [0.02, 9.02, 15.1], [-4.51, 4.5, 15.53], [-2.27, 6.65, 15.93], [-0.29, 4.66, 16.38], [2.3, 8.73, 16.45], [-2.39, 3.39, 17.19], [-5.71, 6.64, 16.96], [-0.86, 1.48, 17.45], [-3.71, 5.47, 17.83], [0.87, 10.24, 18.16], [-1.14, 5.55, 18.64], [0.15, 7.62, 28.44], [0.49, 5.73, 28.86], [-1.31, 3.94, 28.87], [-0.42, 4.83, 27.36], [-2.28, 5.19, 27.2], [-0.78, 6.7, 27.2], [0.13, 7.63, 25.79], [0.42, 5.69, 25.81], [-1.27, 4.0, 25.81], [-0.47, 4.88, 24.34], [-2.38, 5.2, 24.34], [-0.78, 6.79, 24.34], [0.08, 7.7, 22.9], [0.37, 5.77, 22.88], [-1.35, 4.04, 22.88], [-0.53, 4.93, 21.4], [-2.43, 5.23, 21.46], [-0.81, 6.86, 21.45], [0.03, 7.74, 20.01], [0.27, 5.85, 19.91], [-1.41, 4.12, 19.88], [-3.19, 4.28, 28.44], [3.83, 9.07, 28.86], [2.03, 7.27, 28.87], [2.92, 8.17, 27.36], [1.06, 8.53, 27.2], [2.56, 10.04, 27.2], [-3.21, 4.29, 25.79], [3.76, 9.03, 25.81], [2.07, 7.34, 25.81], [2.87, 8.22, 24.34], [0.96, 8.54, 24.34], [2.56, 10.13, 24.34], [-3.28, 4.34, 22.91], [3.7, 9.07, 22.84], [2.02, 7.41, 22.84], [2.85, 8.26, 21.28], [0.94, 8.6, 21.41], [2.49, 10.14, 21.43], [-3.29, 4.33, 20.05], [3.68, 9.15, 19.7], [1.91, 7.43, 19.71], [2.37, 5.39, 28.44], [2.71, 3.51, 28.86], [0.91, 1.71, 28.87], [1.81, 2.61, 27.36], [-0.06, 2.97, 27.2], [1.45, 4.47, 27.2], [2.36, 5.4, 25.79], [2.64, 3.46, 25.81], [0.95, 1.77, 25.81], [1.76, 2.66, 24.34], [-0.15, 2.97, 24.34], [1.45, 4.57, 24.34], [2.3, 5.46, 22.9], [2.59, 3.52, 22.82], [0.9, 1.83, 22.82], [1.71, 2.7, 21.27], [-0.21, 3.0, 21.37], [1.39, 4.61, 21.42], [2.17, 5.59, 20.03], [2.45, 3.6, 19.73], [0.87, 1.95, 19.7], [-0.97, 2.05, 28.44], [6.05, 6.85, 28.86], [4.25, 5.05, 28.87], [5.15, 5.95, 27.36], [3.28, 6.31, 27.2], [4.79, 7.81, 27.2], [-0.98, 2.06, 25.79], [5.98, 6.8, 25.81], [4.29, 5.11, 25.81], [5.1, 6.0, 24.34], [3.19, 6.31, 24.34], [4.79, 7.91, 24.34], [-1.04, 2.12, 22.88], [5.96, 6.89, 22.86], [4.21, 5.14, 22.86], [5.1, 6.01, 21.4], [3.17, 6.36, 21.4], [4.77, 7.95, 21.36], [-1.12, 2.2, 19.9], [5.98, 6.91, 19.96], [4.2, 5.15, 19.96], [-2.08, 9.84, 28.44], [-1.74, 7.96, 28.86], [-3.54, 6.16, 28.87], [-2.64, 7.06, 27.36], [-4.51, 7.42, 27.2], [-3.0, 8.93, 27.2], [-2.1, 9.85, 25.79], [-1.81, 7.92, 25.81], [-3.5, 6.23, 25.81], [-2.69, 7.11, 24.34], [-4.6, 7.42, 24.34], [-3.01, 9.02, 24.34], [-2.16, 9.9, 22.85], [-1.86, 7.99, 22.85], [-3.57, 6.28, 22.85], [-2.71, 7.15, 21.33], [-4.64, 7.48, 21.32], [-3.05, 9.07, 21.29], [-2.19, 9.87, 19.74], [-1.85, 7.97, 19.85], [-3.55, 6.22, 19.92], [-5.42, 6.5, 28.44], [1.6, 11.3, 28.86], [-0.2, 9.5, 28.87], [0.7, 10.4, 27.36], [-1.17, 10.76, 27.2], [0.34, 12.27, 27.2], [-5.43, 6.51, 25.79], [1.53, 11.26, 25.81], [-0.16, 9.57, 25.81], [0.65, 10.45, 24.34], [-1.26, 10.76, 24.34], [0.33, 12.36, 24.34], [-5.48, 6.57, 22.86], [1.47, 11.32, 22.84], [-0.23, 9.63, 22.84], [0.59, 10.49, 21.29], [-1.34, 10.74, 21.32], [0.35, 12.41, 21.34], [-5.41, 6.54, 19.82], [1.47, 11.26, 19.79], [-0.19, 9.65, 19.77]], "largest_force_eV_per_A": 0.025}, "run_times": ["structure search with the learned potential PET-MAD and D3 (198 atoms): 646 s on 16 vCPUs (AMD EPYC).", "r²SCAN+rVV10 relaxation of a slab in our DFT code, 7 runs (72 to 198 atoms): 52 to 496 s each on 16 vCPUs (AMD EPYC).", "r²SCAN+rVV10 single point of a slab in our DFT code, 7 runs (72 to 198 atoms): 50 to 303 s each on 16 vCPUs (AMD EPYC, Intel Xeon)."]}